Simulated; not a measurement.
{"series": "A free film of tetragonal (P4₂/nmc) Hf0.5Zr0.5O2 with (112) faces, 8 layers of cations thick, at its crystal's own lattice, with n × (O replaced by 2 F) on each face of the cell", "what_changes": "the number n", "about": "These values are gathered from the members' own records, and the series may have further members that aren't given here. A pair of members is compared in the methods that have both. The methods disagree on it if two put it in opposite orders, each by more than any stated margin, and it's otherwise too close to tell if one is within that margin. Signs are counted likewise. A percentage is null where the mean size is within the margin. Agreement between methods doesn't show that they're right.", "quantities": [{"quantity": "the mean surface energy of its two faces, against free HF and H2O at 0 K, in J/m²", "methods_and_checks": ["Single points, in VASP unless another code is named, on r²SCAN+rVV10 structures that the learned potential PET-MAD searched, at 0 K with static nuclei. One-shot HSE06 is HSE06's energy and levels on r²SCAN+rVV10's orbitals, without self-consistency. It hasn't been checked against measurements. A search with twice the effort, from another seed, found a lower form, by over 0.02 J/m², in 3 of 34 films with an ending or moved ions that keep their phase. The largest gain was 0.09 J/m², or 8% of their mean surface energy. The records give the forms so found, but a film with no such start may have missed as much."], "members": [{"member": "n = 1", "note": "A film that we count as having left this phase is 0.17 J/m² lower in r²SCAN+rVV10. Any faces with which it leaves its phase are passed over, so its faces needn't be those that it has at other thicknesses.", "r²SCAN+rVV10": 0.536, "r²SCAN": 0.292, "PBEsol": 0.302, "LDA": 0.485, "one-shot HSE06": 0.202, "HSE06": 0.201}, {"member": "n = 2", "note": "A film that we count as having left this phase is 0.07 J/m² lower in r²SCAN+rVV10.", "r²SCAN+rVV10": -0.472, "r²SCAN": -0.687, "PBEsol": -0.549, "LDA": -0.479, "one-shot HSE06": -0.681}, {"member": "n = 3", "note": "It narrowly fails our marks, and is counted as having left its phase, though it may only be a distorted form of that."}], "agreement": {"margin": 0.02, "all methods": {"on_each_member's_sign": {"agree": 2, "disagree": 0}, "on_each_pair's_order": {"agree": 1, "disagree": 0}}, "r²SCAN against r²SCAN+rVV10": {"on_each_member's_sign": {"agree": 2, "disagree": 0}, "on_each_pair's_order": {"agree": 1, "disagree": 0}, "mean_difference": -0.23, "mean_absolute_difference_as_percent_of_the_mean_size": 45.5, "mean_absolute_difference_in_changes_between_members_as_percent_of_their_mean_size": 2.9}, "PBEsol against r²SCAN+rVV10": {"on_each_member's_sign": {"agree": 2, "disagree": 0}, "on_each_pair's_order": {"agree": 1, "disagree": 0}, "mean_difference": -0.156, "mean_absolute_difference_as_percent_of_the_mean_size": 30.9, "mean_absolute_difference_in_changes_between_members_as_percent_of_their_mean_size": 15.6}, "LDA against r²SCAN+rVV10": {"on_each_member's_sign": {"agree": 2, "disagree": 0}, "on_each_pair's_order": {"agree": 1, "disagree": 0}, "mean_difference": -0.029, "mean_absolute_difference_as_percent_of_the_mean_size": 5.8, "mean_absolute_difference_in_changes_between_members_as_percent_of_their_mean_size": 4.4}, "one-shot HSE06 against r²SCAN+rVV10": {"on_each_member's_sign": {"agree": 2, "disagree": 0}, "on_each_pair's_order": {"agree": 1, "disagree": 0}, "mean_difference": -0.272, "mean_absolute_difference_as_percent_of_the_mean_size": 53.9, "mean_absolute_difference_in_changes_between_members_as_percent_of_their_mean_size": 12.4}}}, {"quantity": "the film's energy over the compound's usual crystal, against free HF and H2O at 0 K, in meV per cation", "methods_and_checks": ["Single points, in VASP unless another code is named, on r²SCAN+rVV10 structures that the learned potential PET-MAD searched, at 0 K with static nuclei. One-shot HSE06 is HSE06's energy and levels on r²SCAN+rVV10's orbitals, without self-consistency. It hasn't been checked against measurements. A search with twice the effort, from another seed, found a lower form, by over 0.02 J/m², in 3 of 34 films with an ending or moved ions that keep their phase. The largest gain was 0.09 J/m², or 8% of their mean surface energy. The records give the forms so found, but a film with no such start may have missed as much."], "members": [{"member": "n = 1", "note": "A film that we count as having left this phase is 0.17 J/m² lower in r²SCAN+rVV10. Any faces with which it leaves its phase are passed over, so its faces needn't be those that it has at other thicknesses.", "r²SCAN+rVV10": 248.2, "r²SCAN": 197.7, "PBEsol": 193.0, "LDA": 223.5, "one-shot HSE06": 183.8, "HSE06": 182.4}, {"member": "n = 2", "note": "A film that we count as having left this phase is 0.07 J/m² lower in r²SCAN+rVV10.", "r²SCAN+rVV10": -40.3, "r²SCAN": -82.6, "PBEsol": -50.5, "LDA": -52.5, "one-shot HSE06": -69.0}, {"member": "n = 3", "note": "It narrowly fails our marks, and is counted as having left its phase, though it may only be a distorted form of that.", "r²SCAN+rVV10": -239.2, "r²SCAN": -268.6, "PBEsol": -204.1, "LDA": -254.1, "one-shot HSE06": -211.7}], "agreement": {"margin": 3.0, "all methods": {"on_each_member's_sign": {"agree": 3, "disagree": 0}, "on_each_pair's_order": {"agree": 3, "disagree": 0}}, "r²SCAN against r²SCAN+rVV10": {"on_each_member's_sign": {"agree": 3, "disagree": 0}, "on_each_pair's_order": {"agree": 3, "disagree": 0}, "mean_difference": -40.7, "mean_absolute_difference_as_percent_of_the_mean_size": 23.2, "mean_absolute_difference_in_changes_between_members_as_percent_of_their_mean_size": 4.3}, "PBEsol against r²SCAN+rVV10": {"on_each_member's_sign": {"agree": 3, "disagree": 0}, "on_each_pair's_order": {"agree": 3, "disagree": 0}, "mean_difference": -10.1, "mean_absolute_difference_as_percent_of_the_mean_size": 19.0, "mean_absolute_difference_in_changes_between_members_as_percent_of_their_mean_size": 18.5}, "LDA against r²SCAN+rVV10": {"on_each_member's_sign": {"agree": 3, "disagree": 0}, "on_each_pair's_order": {"agree": 3, "disagree": 0}, "mean_difference": -17.3, "mean_absolute_difference_as_percent_of_the_mean_size": 9.8, "mean_absolute_difference_in_changes_between_members_as_percent_of_their_mean_size": 2.6}, "one-shot HSE06 against r²SCAN+rVV10": {"on_each_member's_sign": {"agree": 3, "disagree": 0}, "on_each_pair's_order": {"agree": 3, "disagree": 0}, "mean_difference": -21.9, "mean_absolute_difference_as_percent_of_the_mean_size": 22.9, "mean_absolute_difference_in_changes_between_members_as_percent_of_their_mean_size": 18.9}}}, {"quantity": "the film's gap, in eV", "methods_and_checks": ["Single points, in VASP unless another code is named, on r²SCAN+rVV10 structures that the learned potential PET-MAD searched, at 0 K with static nuclei. One-shot HSE06 is HSE06's energy and levels on r²SCAN+rVV10's orbitals, without self-consistency. The crystals' ionisation energies in HSE06, one-shot or self-consistent, against 9 from photoemission on oxides and GaN: 7% off on average (our mark is 10%), and 3 are too large in size; the changes between them are 71% off (mark 50%), and 24 of 27 go the right way. This missed our marks. A search with twice the effort, from another seed, found a lower form, by over 0.02 J/m², in 3 of 34 films with an ending or moved ions that keep their phase. The largest gain was 0.09 J/m², or 8% of their mean surface energy. The records give the forms so found, but a film with no such start may have missed as much. One-shot gaps are wider than self-consistent ones by 10% in TiO2, 32% in CeO2, and within 5% of them in our other compounds that had both."], "members": [{"member": "n = 1", "note": "A film that we count as having left this phase is 0.17 J/m² lower in r²SCAN+rVV10. Any faces with which it leaves its phase are passed over, so its faces needn't be those that it has at other thicknesses.", "r²SCAN+rVV10": 4.47, "one-shot HSE06": 5.75, "HSE06": 5.62}, {"member": "n = 2", "note": "A film that we count as having left this phase is 0.07 J/m² lower in r²SCAN+rVV10.", "r²SCAN+rVV10": 5.08, "one-shot HSE06": 6.33}, {"member": "n = 3", "note": "It narrowly fails our marks, and is counted as having left its phase, though it may only be a distorted form of that.", "r²SCAN+rVV10": 4.84, "one-shot HSE06": 6.1}], "agreement": {"margin": 0.05, "all methods": {"on_each_member's_sign": {"agree": 3, "disagree": 0}, "on_each_pair's_order": {"agree": 3, "disagree": 0}}, "one-shot HSE06 against r²SCAN+rVV10": {"on_each_member's_sign": {"agree": 3, "disagree": 0}, "on_each_pair's_order": {"agree": 3, "disagree": 0}, "mean_difference": 1.26, "mean_absolute_difference_as_percent_of_the_mean_size": 26.3, "mean_absolute_difference_in_changes_between_members_as_percent_of_their_mean_size": 4.9}}}, {"quantity": "the crystal's ionisation energy through the film's faces, as their mean, in eV", "methods_and_checks": ["Single points, in VASP unless another code is named, on r²SCAN+rVV10 structures that the learned potential PET-MAD searched, at 0 K with static nuclei. One-shot HSE06 is HSE06's energy and levels on r²SCAN+rVV10's orbitals, without self-consistency. The crystals' ionisation energies in HSE06, one-shot or self-consistent, against 9 from photoemission on oxides and GaN: 7% off on average (our mark is 10%), and 3 are too large in size; the changes between them are 71% off (mark 50%), and 24 of 27 go the right way. This missed our marks. A search with twice the effort, from another seed, found a lower form, by over 0.02 J/m², in 3 of 34 films with an ending or moved ions that keep their phase. The largest gain was 0.09 J/m², or 8% of their mean surface energy. The records give the forms so found, but a film with no such start may have missed as much. One-shot gaps are wider than self-consistent ones by 10% in TiO2, 32% in CeO2, and within 5% of them in our other compounds that had both."], "members": [{"member": "n = 1", "note": "A film that we count as having left this phase is 0.17 J/m² lower in r²SCAN+rVV10. Any faces with which it leaves its phase are passed over, so its faces needn't be those that it has at other thicknesses.", "r²SCAN+rVV10": 8.99, "one-shot HSE06": 9.69, "HSE06": 9.78}, {"member": "n = 2", "note": "A film that we count as having left this phase is 0.07 J/m² lower in r²SCAN+rVV10.", "r²SCAN+rVV10": 9.47, "one-shot HSE06": 10.17}, {"member": "n = 3", "note": "It narrowly fails our marks, and is counted as having left its phase, though it may only be a distorted form of that."}], "agreement": {"margin": 0.05, "all methods": {"on_each_member's_sign": {"agree": 2, "disagree": 0}, "on_each_pair's_order": {"agree": 1, "disagree": 0}}, "one-shot HSE06 against r²SCAN+rVV10": {"on_each_member's_sign": {"agree": 2, "disagree": 0}, "on_each_pair's_order": {"agree": 1, "disagree": 0}, "mean_difference": 0.7, "mean_absolute_difference_as_percent_of_the_mean_size": 7.6, "mean_absolute_difference_in_changes_between_members_as_percent_of_their_mean_size": 0.0}}}, {"quantity": "the mean surface stress, in N/m", "methods_and_checks": ["Single points, in VASP unless another code is named, on r²SCAN+rVV10 structures that the learned potential PET-MAD searched, at 0 K with static nuclei. One-shot HSE06 is HSE06's energy and levels on r²SCAN+rVV10's orbitals, without self-consistency. It hasn't been checked against measurements. A search with twice the effort, from another seed, found a lower form, by over 0.02 J/m², in 3 of 34 films with an ending or moved ions that keep their phase. The largest gain was 0.09 J/m², or 8% of their mean surface energy. The records give the forms so found, but a film with no such start may have missed as much."], "members": [{"member": "n = 1", "note": "A film that we count as having left this phase is 0.17 J/m² lower in r²SCAN+rVV10. Any faces with which it leaves its phase are passed over, so its faces needn't be those that it has at other thicknesses.", "r²SCAN+rVV10": 0.74}, {"member": "n = 2", "note": "A film that we count as having left this phase is 0.07 J/m² lower in r²SCAN+rVV10.", "r²SCAN+rVV10": -0.8}, {"member": "n = 3", "note": "It narrowly fails our marks, and is counted as having left its phase, though it may only be a distorted form of that."}]}]}